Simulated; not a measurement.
{"formula": "Rb3PaPu3S8", "space_group": "R-3m", "property": "magnetic ground state among collinear orders", "method": {"name": "r²SCAN+rVV10", "program": "dft", "known_error": "On compounds of Ce, Yb and the actinides in our tests, it told rightly whether a magnet has a net moment or is an antiferromagnet in 29 of 41, and gave moments to 30 of 43 that have no magnetic order."}, "notes": ["The moments are spins alone, and a site's is that within a sphere whose radius is about 0.4 of its atom's shortest bond.", "A label such as S1 counts that element's sites, in the structure's order.", "The values with spin–orbit coupling rest on a further run, with no atom moved and the spins started along c. All the others leave it out. A small change in an actinide's spin doesn't show that the coupling matters little.", "Few compounds of Pa have been made, so a missing competing phase is likelier than usual.", "A partly filled 5f shell has several states in r²SCAN, and a calculation can end in one that is up to 0.1 eV per atom above the lowest, with another gap and another ranking of the magnetic orders.", "The moments on protactinium and plutonium are the spins alone, without the orbital moment, which opposes the spin and is usually as large or larger. The real moments on protactinium and plutonium, and their order, may be quite different, or they may vanish. With five 5f electrons plutonium's real moment is about 1 μB at most, and with six it is zero, so a larger spin here doesn't mean a larger real moment.", "r²SCAN puts the filled 5f levels of protactinium and plutonium too high and the empty ones too low, so the real gap may be much wider than r²SCAN's."], "caution": "Some of these results are doubtful; see the notes after them.", "structure": {"cell": {"a": 8.244, "c": 23.019}, "sites": [["Rb", "9d", 0.5, 0, 0.5], ["Pa", "3a", 0, 0, 0], ["Pu", "9e", 0.5, 0, 0], ["S", "6c", 0, 0, 0.2692], ["S", "18h", 0.1617, 0.8383, 0.0634]], "relaxed_in": "r²SCAN+rVV10", "starting_structure": "a calculated one from the Alexandria database"}, "values": {"magnetic_order": "ferromagnetic", "kind_of_order_is_decided_in_this_method": false, "net_moment_μB_per_formula_unit": 16.0, "magnetisation_T": 0.41, "site_moments_μB": {"Pa": 0.82, "Pu": 4.76, "S1": -0.07, "S2": -0.06}, "with_spin_orbit": {"sizes_of_spin_moments_μB": {"Pa": 0.75, "Pu": 4.58}, "net_spin_moment_μB_per_formula_unit": 15.49}, "without_it_on_the_same_k_points": {"sizes_of_spin_moments_μB": {"Pa": 0.82, "Pu": 4.76}, "net_spin_moment_μB_per_formula_unit": 16.0}, "list_of_orders": [{"order": "parallel spins", "energy_meV_per_magnetic_atom": 0}, {"order": "spins opposed in none of the Pa–Pu pairs at 4.12 Å and all at 8.03 Å", "energy_meV_per_magnetic_atom": 0.0}, {"order": "spins opposed in 1/3 of the Pa–Pu pairs at 4.12 Å and 1/6 at 8.03 Å", "energy_meV_per_magnetic_atom": 14.3}, {"order": "spins opposed in 1/3 of the Pa–Pu pairs at 4.12 Å and 2/3 at 8.03 Å", "energy_meV_per_magnetic_atom": 14.3}]}, "ground_state": {"method": "r²SCAN+rVV10", "program": "dft", "energy_above_hull_meV_per_atom": 9}, "notes_on_the_results": {"notes": ["By their coarse meshes of k-points, the list's energies can be several meV off.", "The magnetic order is undecided, since the lowest states are too close to rank with confidence. One of them has opposed spins and no net moment, and the values are for another.", "This is the lowest state found from 12 collinear starts. The list's distances and energies, per Pa or Pu atom, are from rougher runs with fewer k-points, on the structure relaxed from parallel spins. With the full k-points, and relaxed only where that promised a gain, the best other state lies 0.1 meV per Pa or Pu atom higher. The list leaves out further states, from +19.6 up."]}}